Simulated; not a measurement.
{"formula": "AgGaAl4", "space_group": "P2_1/m", "property": "optical response and colour of a metal", "method": {"name": "r²SCAN", "program": "dft", "known_error": "In our tests on 21 metals, its reflectance near 633 nm missed the measured one by 4 percentage points in the median, but by 19 to 28 in copper, TiN and AuAl₂, and in an earlier test by 38 in VN."}, "notes": ["The spectrum is that of independent particles, without local fields or spin–orbit coupling. The free electrons' damping isn't calculated, but taken as 0.1 eV. The transitions between bands are smeared by 0.1 eV, and their lifetimes, which would smooth peaks and dips, are left out.", "A reflectance is a flat surface's at normal incidence, and the colour is that of its mirror reflection in daylight. They and ε are means over polarisations. The film is free-standing and has that mean ε, and the sunlight is AM1.5G. The sphere is far smaller than the wavelength, and a value for a range is a mean over photon energy.", "The lowest plasmon is taken as the first energy at which ε₁ rises through zero with an ε₂ under 2, or under 5 if that zero is sharp. The strongest peak of energy loss can lie far higher. Over 8 eV ε₁ often grazes zero, so the plasmon can be many eV wide, and another zero could have counted. Its energy hasn't been tested against measurement."], "values": {"unscreened_plasma_energy_of_free_electrons_eV": 8.28, "least_unscreened_plasma_energy_over_polarisations_eV": 7.71, "polarisation_of_plasmon_and_onset": "in the direction in which the crystal conducts best", "lowest_plasmon_eV": 14.98, "interband_onset_eV": null, "reflectance_percent": {"450 nm": 83, "550 nm": 83, "633 nm": 85, "650 nm": 85}, "permittivity_at_633_nm": {"ε1": -39, "ε2": 27}, "interband_ε2": {"0.5 eV": 207, "0.75 eV": 135, "1 eV": 75, "1.25 eV": 55, "1.5 eV": 40, "2 eV": 25, "3 eV": 11, "5 eV": 2.0}, "plasmonic_quality_−ε1/ε2_at_633_nm": 1.5, "colour_CIELAB": {"L*": 93, "a*": 1, "b*": 0, "C*": 1}, "sunlight_absorbed_by_an_opaque_piece_percent": 14, "daylight_through_a_10_nm_film_percent": 10, "width_of_hyperbolic_range_eV": 0.0, "absorption_of_a_small_sphere_in_water_um2_per_um3": {"400 to 700 nm": 4.8, "700 to 1350 nm": 1.1}, "mean_interband_ε2_from_800_to_2500_nm": 94}, "structure": {"cell": {"a": 4.889, "b": 5.742, "c": 6.995, "beta": 91.13}, "sites": [["Ag", "2a", 0, 0, 0], ["Ga", "2e", 0.1733, 0.25, 0.6561], ["Al", "2e", 0.499, 0.25, -0.0001], ["Al", "2e", 0.8251, 0.25, 0.3361], ["Al", "4f", 0.3312, 0.5002, 0.3322]], "relaxed_in": "r²SCAN", "starting_structure": "a calculated one from the Alexandria database"}, "ground_state": {"method": "r²SCAN", "program": "dft", "energy_above_hull_meV_per_atom": 64, "magnetic_order": "none"}, "notes_on_the_results": {"notes": ["The free electrons' plasma energy is 8.28 eV (8.6 nearly perpendicular to the ab plane, 8.5 along b and 7.7 at 8° from a). The plasmon is given for light polarised in the direction in which the crystal conducts best. With the transitions between bands, the lowest plasmon lies at 14.98 eV, where that polarisation's ε₁ rises through zero and ε₂, with the free electrons' part, is 0.28.", "For light polarised in the direction in which the crystal conducts best, the ε₂ of the transitions between bands is already over 1 at 0.3 eV, the lowest energy that is looked at, so no onset is given. A clear window, in which it stays under 1 just above the plasmon, is looked for only where the plasmon lies under 5 eV.", "At 633 nm, depending on the polarisation, the reflectance runs from 83 to 87%, a contrast of 3 points by the unrounded values.", "The absorption of a small sphere of it in water has no strong, clear peak between 0.5 and 5 eV, but rises to 48 μm² per μm³ by 5 eV. The sphere's plasmon needs ε₁ near −3.5 and a small ε₂."]}, "run_times": {"this_property": ["r²SCAN single point with independent-particle optics (12 atoms, 300 k-points, 150-point k-mesh for the optics, 105 bands, k·p interpolation between the k-points): 38 s on 16 vCPUs (AMD EPYC)."]}}